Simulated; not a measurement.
{"formula": "Ta5Pd", "space_group": "Cmmm", "property": "relaxed structure and formation energy", "method": {"name": "r²SCAN", "program": "dft", "known_error": "On alloys and other crystals with few anions or none in our tests, it missed measured formation enthalpies by 0.05 eV per atom and volumes by 1.5% on average. Its competing phases and elements may have used any of our builds. Put on one zero, their energies agreed within 0.13 meV per atom in nine of ten, but about one magnetic run in fifty ended in another state."}, "notes": ["A learned potential took the relaxation's first steps, and DFT finished it. No distortion of lower symmetry was looked for, except any that an order of spins or orbitals brings, so the crystal may be unstable against one.", "The values with spin–orbit coupling rest on a further run, with no atom moved. All the others leave it out.", "The hull is built from a list of measured and predicted phases of these elements, in the same method. Most of those were relaxed by a learned potential and then loosely by DFT, which in a few left the potential's cell as it was.", "In our tests the cohesive energies of 22 transition metals missed by 0.4 eV per atom on average, and a compound carries its elements' errors in proportion.", "The states at the Fermi level are averaged over about 0.1 eV.", "A label such as Ta1 counts that element's sites, in the structure's order.", "The formation energy is relative to bcc Ta and fcc Pd (ferromagnetic in r²SCAN, unlike the real metal; the moments lower that metal by about 10 meV per Pd atom).", "Our list of phases has no other structure of this formula, so none was compared."], "structure": {"cell": {"a": 4.669, "b": 13.505, "c": 3.31}, "sites": [["Ta", "2a", 0, 0, 0], ["Ta", "4i", 0, 0.3322, 0], ["Ta", "4j", 0, 0.1646, 0.5], ["Pd", "2c", 0.5, 0, 0.5]], "relaxed_in": "r²SCAN", "before_relaxation": {"source": "a calculated one from the Alexandria database", "space_group": "Cmmm", "cell": {"a": 4.669, "b": 13.571, "c": 3.346}, "sites": [["Ta", "2a", 0, 0, 0], ["Ta", "4i", 0, 0.3323, 0], ["Ta", "4j", 0, 0.1647, 0.5], ["Pd", "2c", 0.5, 0, 0.5]]}}, "values": {"formation_energy_eV_per_atom": -0.078, "energy_above_hull_meV_per_atom": 61, "cohesive_energy_eV_per_atom": 7.39, "band_gap_eV": 0.0, "states_at_fermi_level_per_eV_per_atom": 0.86, "unenhanced_sommerfeld_coefficient_mJ_per_K2_per_mol_of_atoms": 2.02, "density_g_per_cm3": 16.09, "volume_Å3_per_atom": 17.39, "magnetic_order": "none", "formation_energy_with_spin_orbit_eV_per_atom": -0.078, "band_gap_with_spin_orbit_eV": 0.0, "states_at_fermi_level_with_spin_orbit_per_eV_per_atom": 0.87, "dimensions_of_bonding": 3, "is_polar": false, "nearest_neighbours_Å": {"Ta–Ta": 2.77, "Ta–Pd": 2.81}, "neighbours": {"Ta1": "10 Ta (4 at 2.77, 4 at 3.25 and 2 at 3.31 Å) and 4 Pd at 2.86 Å", "Ta2": "12 Ta (6 at 2.80 to 2.86 and 6 at 3.22 to 3.31 Å) and 2 Pd at 2.81 Å", "Ta3": "12 Ta (8 at 2.77 to 2.86 and 4 at 3.28 to 3.31 Å) and 2 Pd at 3.22 Å", "Pd": "12 Ta (4 at 2.81, 4 at 2.86 and 4 at 3.22 Å) and 2 Pd at 3.31 Å"}, "lowest_mixture_of_other_formulas": [{"formula": "Ta8Pd", "space_group": "I4/mmm", "share_of_atoms": 0.75, "formation_energy_eV_per_atom": -0.096, "structure_is_by_analogy": true}, {"formula": "Ta2Pd", "space_group": "P4/nmm", "share_of_atoms": 0.25, "formation_energy_eV_per_atom": -0.267, "structure_is_from": "OQMD"}], "energy_above_that_mixture_meV_per_atom": 61}, "notes_on_the_results": {"notes": ["The relaxed crystal is itself among the listed phases, one from Alexandria.", "No lower state came from starting with parallel or opposed spins."]}, "run_times": {"relaxation_and_ground_state": ["The learned potential PET-MAD, first guess at the structure, which DFT may not use (6 atoms): 11 s on 4 vCPUs (AMD EPYC).", "r²SCAN single point, 14 runs (6 atoms): from 4 s (320 k-points, light settings) to 19 s (864 k-points) on 4 vCPUs, summing to 2.7 min.", "r²SCAN relaxation (6 atoms, 360 k-points, 7 steps): 25 s on 4 vCPUs (Intel Xeon Platinum 8488C).", "r²SCAN single point with band energies (6 atoms, 432 k-points, bands at 358 k-points): 17 s on 4 vCPUs (Intel Xeon 6975P-C).", "r²SCAN single point with density of states (6 atoms, 243 k-points, 1,944-point k-mesh for the density of states): 12 s on 4 vCPUs (Intel Xeon 6975P-C).", "r²SCAN+SOC single point with density of states (6 atoms, 243 k-points, 1,944-point k-mesh for the density of states): 48 s on 4 vCPUs (Intel Xeon 6975P-C).", "Together these used 18 vCPU-minutes."]}}